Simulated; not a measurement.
{"formula": "PaCu4Ag", "space_group": "F-43m", "property": "relaxed structure and formation energy", "method": {"name": "r²SCAN", "program": "dft", "known_error": "On compounds of Pa to Cm in our tests, with or without rVV10, it missed over 50 measured formation enthalpies by 0.07 to 0.08 eV per atom and 147 volumes by 2.2% on average. Its competing phases and elements may have used any of our builds. Put on one zero, their energies agreed within 0.13 meV per atom in nine of ten, but about one magnetic run in fifty ended in another state."}, "notes": ["A learned potential took the relaxation's first steps, and DFT finished it. No distortion of lower symmetry was looked for, except any that an order of spins or orbitals brings, so the crystal may be unstable against one.", "The values with spin–orbit coupling rest on a further run, with no atom moved. All the others leave it out. With Pa to Cm we haven't tested the coupling's effect on the formation energy against measurement, and it can differ much between functionals and between programs.", "The hull is built from a list of measured and predicted phases of these elements, in the same method. Most of those were relaxed by a learned potential and then loosely by DFT, which in a few left the potential's cell as it was.", "In our tests the cohesive energies of 22 transition metals missed by 0.4 eV per atom on average, and a compound carries its elements' errors in proportion.", "In our tests the cohesive energies of Th to Cm missed by up to 1 eV per atom.", "Our list of phases has no other structure of this formula, so none was compared.", "Few compounds of Pa have been made, so a missing competing phase is likelier than usual.", "Protactinium has no stable isotope, so this crystal is radioactive.", "Its two gaps alone don't show whether spin–orbit coupling has inverted the bands.", "In an intermetallic compound, boride, carbide or silicide of a transition metal, the gap in r²SCAN can be too wide as well as too narrow.", "With spin–orbit coupling a gap in r²SCAN is usually too narrow, unless the bands are inverted, so it needn't be nearer the real one than the gap without."], "caution": "Some of these results are doubtful; see the notes after them.", "values": {"formation_energy_eV_per_atom": -0.072, "energy_above_hull_meV_per_atom": 0, "cohesive_energy_eV_per_atom": 4.21, "band_gap_eV": 0.43, "gap_is_direct": false, "least_direct_gap_eV": 0.49, "density_g_per_cm3": 11.01, "volume_Å3_per_atom": 14.91, "magnetic_order": "none", "formation_energy_with_spin_orbit_eV_per_atom": -0.095, "band_gap_with_spin_orbit_eV": 0.2, "least_direct_gap_with_spin_orbit_eV": 0.29, "dimensions_of_bonding": 3, "is_polar": false, "nearest_neighbours_Å": {"Cu–Cu": 2.48, "Cu–Ag": 2.94, "Pa–Cu": 2.95}, "neighbours": {"Pa": "12 Cu at 2.95 Å and 4 Ag at 3.07 Å", "Cu": "6 Cu (3 at 2.48 and 3 at 2.54 Å), 3 Ag at 2.94 Å and 3 Pa at 2.95 Å [icosahedron]", "Ag": "12 Cu at 2.94 Å and 4 Pa at 3.07 Å"}, "lowest_mixture_of_other_formulas": [{"formula": "PaCu5", "space_group": "F-43m", "share_of_atoms": 0.667, "formation_energy_eV_per_atom": -0.064, "structure_is_by_analogy": true}, {"formula": "PaCu2", "space_group": "P6/mmm", "share_of_atoms": 0.167, "formation_energy_eV_per_atom": -0.056, "structure_is_by_analogy": true}, {"formula": "Ag", "share_of_atoms": 0.167}], "energy_above_that_mixture_meV_per_atom": -20}, "structure": {"cell": {"a": 7.1}, "sites": [["Pa", "4a", 0, 0, 0], ["Cu", "16e", 0.6236, 0.6236, 0.6236], ["Ag", "4c", 0.25, 0.25, 0.25]], "relaxed_in": "r²SCAN", "before_relaxation": {"source": "a calculated one from the Open Quantum Materials Database", "space_group": "F-43m", "cell": {"a": 7.145}, "sites": [["Pa", "4a", 0, 0, 0], ["Cu", "16e", 0.6237, 0.6237, 0.6237], ["Ag", "4c", 0.25, 0.25, 0.25]]}}, "notes_on_the_results": {"notes": ["With a gap as narrow as this crystal's, r²SCAN can put the wrong valley lowest, as it does in Ge.", "The formation energy is relative to tetragonal Pa, fcc Cu and fcc Ag.", "The relaxed crystal is itself among the listed phases, one from OQMD.", "No moments survive from a start with parallel spins.", "The band gap is indirect, from W to a point near k = (0.18, 0.18, 0). The least direct gap lies at W. Here k is in the reciprocal axes of the conventional cell."]}, "run_times": {"relaxation_and_ground_state": ["The learned potential PET-MAD, first guess at the structure, which DFT may not use (6 atoms): 16 s on 4 vCPUs (AMD EPYC).", "r²SCAN single point, 4 runs (6 atoms): from 5 s (5×5×5 k-mesh) to 10 s (8×8×8 k-mesh) on 4 vCPUs (Intel Xeon), summing to 33 s.", "r²SCAN relaxation (6 atoms, 6×6×6 k-mesh, 4 steps): 10 s on 4 vCPUs (Intel Xeon).", "r²SCAN single point with band energies, 2 runs (6 atoms, 6×6×6 k-mesh): 12 s (bands at 21 k-points) and 15 s (bands at 70 k-points) on 4 vCPUs (Intel Xeon).", "r²SCAN+SOC single point with band energies (6 atoms, 5×5×5 k-mesh, bands at 11 k-points): 12 s on 4 vCPUs (Intel Xeon).", "r²SCAN+SOC single point with band energies (6 atoms, 5×5×5 k-mesh, with a search for the band edges over many further k-points): 6 s on 16 vCPUs (Intel Xeon).", "Together these used 8.1 vCPU-minutes."]}}